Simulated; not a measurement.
{"film": "amorphous In–Ga–Zn oxide (In:Ga:Zn = 2:1:1)", "defect": "one added H", "method": "Plane-wave PAW DFT in VASP 6.6.1, with the potentials In_d, Ga_d_GW, Zn, O and H, at 450 eV, in a periodic amorphous cell of about 72 metal atoms, made self-consistent at the one k-point (¼, ¼, ¼). Each run begins with a rough one in PBEsol, which in a charged cell gives a BRMIX warning, as it starts from neutral atoms. Every run is a single point at a structure that r²SCAN relaxed in our DFT code, in a cell that a learned potential had quenched. A defect's structure is a minimum from a search about one site. It needn't be the lowest there, nor its charge the stable one. The cell has one defect for about 100 O, and a uniform background cancels any charge. Its O are matched to the perfect film's by the least movement, which also names any vacant site, and a distance from the defect is from the nearest of that site and its H. r²SCAN and LAK are meta-GGAs, and HSE06 is a screened hybrid. A shift is a core electron's binding energy, as XPS sees it, less its element's mean in the perfect cell. An initial-state shift has no hole, and is that of the depth of r²SCAN's 1s level, for the metals too. A shift with the hole comes from the cost in total energy of taking an electron from one atom's O 1s, In 3d, Ga 2p or Zn 2p shell and out of the cell, while the valence electrons relax, without spin, and the atoms and the other core electrons are held. That cost less the 1s level's depth is set against its mean over eight O, or two atoms of that metal, drawn at random from the perfect cell, and the difference is added to the initial-state shift. A defect's cell is aligned with the perfect one on the levels of the half of the atoms that lie furthest from the defect. The atoms described are any hydroxyl's O, the nearest metal to any H on metal and, where electrons are trapped, the nearby metal or pair of metals whose spheres gain most s electrons in r²SCAN. Beside an H, those must also match the metals that hold the electrons in our DFT code. If that leaves no O or no metal, the most changed one is added, which is that within 4 Å whose 1s level the defect moves most, up or down. In, Ga and Zn count as bonded to O within 2.65, 2.35 and 2.5 Å, and to H within 2.45, 2.2 and 2.25, and H to O within 1.3.", "film's_making": "The film is modelled by 8 cubic, periodic and stoichiometric cells of 171 atoms, with no surface and no hydrogen of their own. A learned potential cooled each from a melt, at 10 K/ps from 1,900 to 700 K, at no pressure. r²SCAN relaxed the cells to zero pressure, though a cube keeps a shear stress of about 1 GPa, and aged them: it put a vacancy (neutral, and +2) or a proton at each O, or a hydride beside each metal atom, relaxed, undid that and relaxed again, and kept any form that was over 0.04 eV lower with no O–O or metal–metal bond. A wider search can still find lower ones. A sputtered or ALD film isn't made so, and its structure may differ.", "known_errors": "An initial-state shift can have the wrong sign beside a defect: in our first 450 or so defects, r²SCAN's hole added 0.4 to 1.0 eV at a hydroxyl, and took 0.3 to 1.0 eV from a metal with trapped electrons, 0.2 ± 0.1 from a hydride's metal and 0.1 ± 0.2 from an O beside a vacancy. Beside a charged defect that was alone, with no free carriers, the shifts would be roughly 0.2 eV higher for each positive charge and lower for each negative one, which can be 100% of them, and that isn't added. The few drawn atoms leave the zero of the shifts with a hole unsure by about 0.04 eV, or 8% of a shift of 0.5 eV. In five defects' cells, a cutoff of 600 eV or four k-points moved r²SCAN's shifts by at most 0.01 eV, or 2% of their mean size. Between gases, such shifts were within about 5% of those of PySCF with all electrons, though each metal had only two or three gases. No larger cell was tried, and no second code has repeated a film.", "lab_check": "Against hydroxyls' measured O 1s shifts in eight crystalline hydroxides and oxyhydroxides, r²SCAN's were 14% (0.16 eV) off on average, mostly too small, which passes our bar of 25%. LAK's and HSE06's were 12% off. In amorphous InGaZnO₄, ZnGa₂O₄ and ZnAl₂O₄, seven separations of O 1s from a metal's line, less the same in that metal's own oxide, were 92% (0.23 eV) off in r²SCAN, which misses that bar, though the sources themselves scatter by 0.1 to 0.3 eV. The shifts of metal–metal bonds in GaSe and InSe had the right sign and were 33% too small, but are too few for a test. No shift at a vacancy or a hydride was checked.", "series": "XPS shifts: added H atoms in amorphous In–Ga–Zn oxide (In:Ga:Zn = 2:1:1)", "cell": {"name": "cell 2, site 84", "atoms_with_no_defect": "In36 Ga18 Zn18 O99", "side_Å": 13.01, "film's_density_g/cm³": 6.1}, "charge": "−1", "hydrogen_is": "a hydroxyl", "atoms_within_4_Å_of_the_defect_or_described_below,_by_their_numbers_in_this_cell,_xyz_in_Å": "H 171: 0.00 0.00 0.00; O 162: -0.29 0.06 -0.92; O 117: 0.00 1.52 1.90; In 7: -1.25 -1.75 -1.51; O 93: 1.35 -1.50 1.77; In 2: 1.49 0.96 -2.02; Zn 54: 1.09 0.17 2.59; Ga 39: -1.57 2.08 1.07; O 84: 2.51 -0.83 -1.39; O 110: -2.92 1.05 0.53; O 72: 0.29 -3.06 -0.74; Zn 55: 2.24 -2.26 0.12; O 141: 2.66 1.93 -0.58; O 87: -0.83 3.27 -0.11; Zn 70: -2.27 -2.70 1.49; O 167: -2.56 -0.71 -2.80; In 23: -3.35 0.98 -1.68; O 83: 0.78 -0.05 -3.82; O 165: 0.44 2.51 -2.94; O 103: -2.38 -3.19 -0.39; In 4: -1.53 3.05 -2.16", "about_this_form": ["In r²SCAN this form's highest filled level lies over the conduction edge or within 0.3 eV of it, so in a larger cell the band may take its electrons.", "Its H is bonded as at charge +1, and metals nearby trap the two further electrons. Except in Ga-rich films with no In, such forms nearly always lie over their site's form at +1 in HSE06, even with the Fermi level at the conduction edge."], "atoms": [{"line": "O 1s of atom 162", "is": "a hydroxyl's O", "neighbours_(and_how_many_O_each_metal_has)": "In at 2.13 Å (5 O), In at 2.27 Å (6 O); H at 0.969 Å", "from_the_defect_Å": 0.97, "in_the_perfect_film": "Ga at 1.87 Å (4 O), In at 2.08 Å (5 O), In at 2.19 Å (6 O)", "moved_from_there_Å": 0.19, "initial-state_shift_in_r²SCAN_eV": 0.76, "of_which_the_change_from_the_perfect_film_eV": 0.66, "shift_with_the_hole_eV": {"r²SCAN": 1.39, "LAK": 1.53, "HSE06": 1.42}}, {"line": "In 3d of atom 4", "is": "a metal with a share of the trapped electrons", "neighbours": "O at 2.14, 2.18, 2.18 and 2.35 Å; nearest metal In at 2.80 Å", "from_the_defect_Å": 4.04, "in_the_perfect_film": "O at 2.11, 2.11, 2.15, 2.18 and 2.24 Å; nearest metal Zn at 2.95 Å", "moved_from_there_Å": 0.36, "s_electrons_gained_in_r²SCAN": 0.13, "initial-state_shift_in_r²SCAN_eV": -0.09, "of_which_the_change_from_the_perfect_film_eV": -0.39, "shift_with_the_hole_eV": {"r²SCAN": -0.73, "LAK": -0.78, "HSE06": -0.81}}, {"line": "In 3d of atom 23", "is": "a metal with a share of the trapped electrons", "neighbours": "O at 2.16, 2.18, 2.22 and 2.26 Å; nearest metal In at 2.80 Å", "from_the_defect_Å": 3.87, "in_the_perfect_film": "O at 2.06, 2.07, 2.07, 2.20 and 2.36 Å; nearest metal Zn at 2.92 Å", "moved_from_there_Å": 0.45, "s_electrons_gained_in_r²SCAN": 0.07, "initial-state_shift_in_r²SCAN_eV": -0.07, "of_which_the_change_from_the_perfect_film_eV": -0.17, "shift_with_the_hole_eV": {"r²SCAN": -0.71, "LAK": -0.74, "HSE06": -0.8}}], "other_atoms_within_4_Å": {"columns": "the atom (and its neighbours), its distance from the defect in Å, its initial-state shift in r²SCAN, and the change in that from the perfect film, in eV", "rows": ["O 117 (InGaZn) 2.43 -0.06 -0.21", "In 7 (5 O) 2.63 0.40 0.20", "O 93 (GaZn2) 2.68 0.09 0.13", "In 2 (6 O) 2.69 -0.23 0.04", "Zn 54 (3 O) 2.82 0.91 0.06", "Ga 39 (4 O) 2.82 -0.14 0.08", "O 84 (In2Zn2) 2.99 -0.11 0.06", "O 110 (In2Ga, was In2GaZn) 3.15 -0.29 -0.33", "O 72 (In3Zn) 3.16 0.08 0.00", "Zn 55 (5 O) 3.18 0.10 0.11", "O 141 (In3Zn) 3.33 -0.29 -0.14", "O 87 (InGaZn) 3.37 -0.61 -0.33", "Zn 70 (4 O) 3.83 0.62 0.23", "O 167 (In2GaZn) 3.86 0.12 -0.23", "O 83 (InGa2Zn) 3.89 0.49 0.04", "O 165 (In3Ga) 3.90 -0.21 -0.02", "O 103 (In2GaZn, was InGaZn) 4.00 0.77 0.41"]}, "initial-state_shifts_in_r²SCAN_of_the_cell's_98_O_other_than_a_hydroxyl's": {"mean_change_from_the_perfect_film_of_the_11_within_4_Å_eV": -0.06, "greatest_eV": {"here": 1.19, "at_the_same_sites_in_the_perfect_film": 1.22}, "number_over_+0.8_eV": {"here": 1, "at_the_same_sites_in_the_perfect_film": 1}}, "rough_addition_to_the_shifts_beside_the_defect_if_it_were_alone,_with_no_background_or_free_carriers,_as_a_point_charge_in_the_film's_calculated_static_permittivity_eV": -0.19, "mean_seconds_for_one_hole_on_16_vCPUs,_with_the_last_two_starting_from_r²SCAN's_orbitals": {"the start in PBEsol": 266, "r²SCAN": 419, "LAK": 577, "HSE06": 2735}, "run_times": ["r²SCAN ground state, with core levels and field gradients, in VASP, 2 runs (171 to 172 atoms): 487 to 654 s each on 16 vCPUs (AMD EPYC).", "single points with a core hole in r²SCAN, then LAK, then HSE06, in VASP, 3 runs (172 atoms): 3,419 to 4,448 s each on 16 vCPUs (AMD EPYC, Intel Xeon).", "LAK ground state, with core levels and field gradients, in VASP (172 atoms): 561 s on 16 vCPUs (AMD EPYC).", "HSE06 ground state, with core levels and field gradients, in VASP (172 atoms): 3,458 s on 16 vCPUs (AMD EPYC)."]}